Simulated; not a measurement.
{"defect": "a vacancy of O", "place": "0.4 Å into the amorphous SiO₂ from interface 3, the second interface of SiO₂ with ZrO₂", "stack": "ZrO₂/SiO₂ on Si(001)", "series": ["the O vacancy in a stack of ZrO₂/SiO₂ on Si(001), by its depth at interface 3, the second interface of SiO₂ with ZrO₂"], "model": "The clean cell has 289 atoms and is 10.9 × 10.9 Å in the plane. It repeats 16 Å of Si, 6 Å of amorphous SiO₂, 10 Å of amorphous ZrO₂ and 6 Å of amorphous SiO₂, with no vacuum. The cell is a periodic stack of 16 Å of Si(001), at its own r²SCAN lattice in the plane, and 10 Å of amorphous ZrO₂, of about 5.5 g/cm³, with 6 Å of amorphous SiO₂ between them on each side. The channel's two faces have 24 Si–O and 4 Si–H bonds, and 2 Si–Si between their own atoms. The film has just enough oxygen to close every shell. The learned potentials NEP89 and PET-MAD melted the film and cooled it over about 160 ps, with restraints that kept the faces' chosen bonds, the layers and a small dipole, and kept it from crystallising. It was chosen from several such quenches for a clean gap and a weak field in the channel, in r²SCAN, as HfO₂/SiO₂ on Si(001), whose elements were then changed. r²SCAN made and undid 12 defects in it, to let it settle, and relaxed its atoms and its period. A real interface has many local structures, and this is only one model.", "method": "Plane-wave PAW DFT in our DFT code, with waves that fade out about a cutoff of 510 eV and end at 561, the one k-point (¼, ¼, ¼) and 0.01 eV of Gaussian smearing. The meta-GGA r²SCAN and the screened hybrid HSE06 each relaxed all the atoms, at a fixed lattice. The learned potential PET-MAD, which knows no charge, relaxed 42 starts near this site and proposed 8 forms. Rough neutral single points, and then the relaxed states' orbitals, suggested which charges could be stable with the Fermi level between about -1.6 and 2.7 eV on HSE06's scale below. No charge past ±4 was tried, nor past ±2 in a cell that differs from the clean one only by an O atom or an added H. r²SCAN relaxed the likeliest forms, and some that were built by rule, with the charge +2, +1 or 0. In each charge that it held, it also relaxed any new form among the lowest two that another learned potential found from those forms and 32 or more distortions. That search had two rounds, whose starts and forms are counted together, repeats included. The second had more and other distortions, and handed up to twice as many forms to r²SCAN. HSE06 relaxed the lowest of them and further starts, with the charge +2, +1 or 0. Each charge's lowest state was then solved again, in every functional, with a free spin and a search for lower electronic states. A charge counts only if it stays at the defect. Its periodic images are removed by this study's own solution of Komsa and Pasquarello's model, with a Gaussian charge and a fitted dipole between layers of calculated permittivity, lined up at the far atoms. As a check, HSE06 relaxed each state again in a cell of twice the area, without that search. A layer's band edges are calculated apart, in the same functional on a k-mesh, and lined up by the potential at its inner atoms. They are the bulk material's, and lack a thin layer's confinement, though a monolayer's are those of the lone sheet. A crystal's have r²SCAN's shift from spin–orbit coupling, which nothing else has, and a glass's lie in the tails of its bands. No energy has vibrations or temperature.", "known_errors": "Against 10 measured levels of dangling bonds at Si and SiC under SiO₂, HSE06 was 0.58 eV off on average (28% of the gap). That failed our check, as it did no better between like cases than predicting no change. On Si its +1/0 levels were on average 0.31 eV too low (28%), and its 0/−1 levels 0.13 eV too high (12%). On SiC those of a C adatom over a second-layer C, which may not be the measured centre, were 2.01 eV too high (62%). Against 46 measured levels of main-group defects in bulk crystals, placed in the middle of such stacks' channels, HSE06 gave a value for 43, and was 0.13 eV off on average (7% of the gap). That missed our marks, but beat predicting no change between like cases. Against 24 measured levels of transition metals placed likewise, HSE06 was 0.18 eV off on average (13% of the gap). That passed our check. Against 9 measured levels in insulators, which are less surely assigned, HSE06 gave a value for 7, and was 0.54 eV off on average (8% of the insulator's calculated gap), mostly too low. That missed our marks, but beat predicting no change between like cases. Against 36 measured valence offsets at insulators, HSE06 was 0.73 eV off on average (36% of their size), mostly too low. That missed our marks, but beat predicting no change between like cases. HSE06's isotropic hyperfine couplings were a median of 22% from 9 measured ones. That missed our marks, but beat predicting no change between like cases. This stack's HSE06 barrier for holes from Si into amorphous SiO₂, as a mean over its interfaces, is 0.61 eV (14%) under the median of 4 laboratories' measurements. This stack's HSE06 barrier for electrons from the valence edge of Si into amorphous SiO₂, as a mean over its interfaces, is 0.63 eV (15%) under the median of 2 laboratories' measurements. A 4×4 k-mesh moved r²SCAN's formation energies of seven defects by up to 0.03 eV (about 1%) in a stack on Si that is 12 Å wide, and a Si vacancy's by 0.18 eV (about 5%) in one of 11 Å. The search for forms had one round unless the method says two, and it can miss a lower one, above all in a glass. After one round, a harder search put some charge over 0.1 eV lower in r²SCAN in 18 of 70 random defects, by 0.55 eV on average (19% of those formation energies) and up to 1.3. After two, a third round did so in 8 of 50 others, by 0.47 eV on average (23% of those formation energies) and up to 1.0. A state with fewer than two unpaired electrons had our DFT code's light search for lower electronic states, and its standard one lowered none of 180 such states. In 139 defects, VASP's r²SCAN levels on the same structures differed by 0.02 eV on average (0.8% of the first layer's HSE06 gap).", "notes": ["In a cell of twice the area, charge +1 relaxed to other bonds, which is part of its change there.", "The defect may have further levels in its own layer's wider gap, since a charge whose orbital lies in the bands of Si can't be kept on it here.", "At a level outside the gap of Si, one of the two charges would in time give its carrier to those bands. It stays at the defect here, since this thin cell's gap is wider or its own atoms hold it."], "conventions": "Edges, levels and orbitals count from each functional's own valence edge of Si, where that layer comes nearest to the defect. A formation energy has the Fermi level there, and exchanges atoms with O₂ molecules. Atoms keep their numbers in the clean stack. The near atoms' places count from the defect's centre, with z across the layers. Each is at its periodic image nearest that, so a bond may cross the cell's edge. An IAO charge is an atom's charge in our DFT code's intrinsic atomic orbitals. A distortion includes any shift of whole layers against each other, which so small a cell can exaggerate.", "the_site_in_the_clean_stack_in_HSE06": {"atoms": [{"atom": "O186", "bonds_angstrom": ["Si 1.608", "Zr 2.112", "Zr 2.272"], "bond_angles_degrees": [97.5, 107.3, 135.3], "iao_charge": -0.86}], "distances_between_its_neighbours_angstrom": [2.95, 3.45, 3.53]}, "band_edges_eV": {"HSE06": {"Si": {"valence": 0.0, "conduction": 1.13}, "amorphous ZrO₂": {"valence": -3.3, "conduction": 1.77}, "amorphous SiO₂": {"valence": -3.84, "conduction": 3.63}}, "HISS": {"Si": {"valence": 0.0, "conduction": 1.41}, "amorphous ZrO₂": {"valence": -3.71, "conduction": 2.15}, "amorphous SiO₂": {"valence": -4.36, "conduction": 4.18}}, "TASK": {"Si": {"valence": 0.0, "conduction": 1.0}, "amorphous ZrO₂": {"valence": -3.06, "conduction": 1.61}, "amorphous SiO₂": {"valence": -3.61, "conduction": 4.88}}, "r²SCAN": {"Si": {"valence": 0.0, "conduction": 0.76}, "amorphous ZrO₂": {"valence": -2.84, "conduction": 1.16}, "amorphous SiO₂": {"valence": -3.26, "conduction": 3.1}}, "G₀W₀ from HSE06, in the bulk crystal, on HSE06's scale, with no like correction to the defect's levels": {"known_error": "G₀W₀'s edges aren't shown to be better than the hybrids'. It has no vertex terms or vibrations, its gap of Si is 1.41 eV, or 26% over the 1.12 measured at room temperature, and a start from r²SCAN made seven crystals' gaps 6 to 15% narrower.", "Si": {"valence": -0.55, "conduction": 0.86}}}, "lowest held charges as the Fermi level rises through the gap of Si": {"HSE06": ["0"], "HISS": ["+2", "0"], "TASK": ["0"], "r²SCAN": ["0"]}, "charge_transition_levels": [{"charges": "+2/+1", "eV": {"HSE06": 0.74, "HISS": 0.94, "TASK": 0.54, "r²SCAN": 0.42}, "against Si": {"in the gap": ["HSE06", "HISS", "TASK", "r²SCAN"]}, "in_HSE06": {"both_charges_can_be_the_lowest": false, "mass_weighted_distortion_angstrom_root_u": 6.5, "note": "The two charges differ in their bonds, so the distortion and any relaxation energy include that rebonding, which may have a barrier.", "from the edges of Si, eV": {"over_valence": 0.74, "under_conduction": 0.39}, "from the edges of amorphous ZrO₂, eV": {"over_valence": 4.04, "under_conduction": 1.03}, "from the edges of amorphous SiO₂, eV": {"over_valence": 4.58, "under_conduction": 2.89}, "eV in a cell of twice the area": 0.76}}, {"charges": "+2/0", "eV": {"HSE06": -0.11, "HISS": 0.06, "TASK": -0.33, "r²SCAN": -0.38}, "against Si": {"under the valence edge": ["HSE06", "TASK", "r²SCAN"], "in the gap": ["HISS"]}, "in_HSE06": {"both_charges_can_be_the_lowest": true, "mass_weighted_distortion_angstrom_root_u": 10.5, "note": "The two charges differ in their bonds, so the distortion and any relaxation energy include that rebonding, which may have a barrier.", "from the edges of Si, eV": {"over_valence": -0.11, "under_conduction": 1.23}, "from the edges of amorphous ZrO₂, eV": {"over_valence": 3.19, "under_conduction": 1.87}, "from the edges of amorphous SiO₂, eV": {"over_valence": 3.74, "under_conduction": 3.74}, "eV in a cell of twice the area": -0.04}}, {"charges": "+1/0", "eV": {"HSE06": -0.95, "HISS": -0.82, "TASK": -1.19, "r²SCAN": -1.19}, "against Si": {"under the valence edge": ["HSE06", "HISS", "TASK", "r²SCAN"]}, "in_HSE06": {"both_charges_can_be_the_lowest": false, "mass_weighted_distortion_angstrom_root_u": 12.9, "note": "The two charges differ in their bonds, so the distortion and any relaxation energy include that rebonding, which may have a barrier.", "from the edges of Si, eV": {"over_valence": -0.95, "under_conduction": 2.08}, "from the edges of amorphous ZrO₂, eV": {"over_valence": 2.35, "under_conduction": 2.72}, "from the edges of amorphous SiO₂, eV": {"over_valence": 2.89, "under_conduction": 4.58}, "eV in a cell of twice the area": -0.83}}], "U = E(q+1) + E(q−1) − 2E(q), in eV, by q": {"+1": {"HSE06": -1.69, "HISS": -1.76, "TASK": -1.73, "r²SCAN": -1.62}}, "charge_states": [{"charge": "+2", "formation_energy_eV": {"HSE06": 5.67, "HISS": 5.78, "r²SCAN": 6.43}, "in_HSE06": {"net_spin_moment_mu_B": 0, "atoms": [{"atom": "Si222", "bonds_angstrom": {"O191": 1.591, "O178": 1.608, "O258": 1.639, "O153": 1.682}, "bond_angles_degrees": [96.7, 102.8, 107.4, 108.0, 119.4, 120.8], "iao_charge": 1.68, "iao_charge_in_the_clean_stack": 1.72}, {"atom": "Zr170", "bonds_angstrom": {"O171": 1.956, "O207": 1.996, "O162": 1.998, "O248": 2.185, "O184": 2.194}, "iao_charge": 1.7, "iao_charge_in_the_clean_stack": 1.69}, {"atom": "Zr278", "bonds_angstrom": {"O157": 1.949, "O235": 2.038, "O184": 2.068, "O226": 2.121, "O145": 2.171, "O191": 2.245}, "iao_charge": 1.68, "iao_charge_in_the_clean_stack": 1.66}], "distances_across_the_defect_angstrom": {"Si222–Zr278": 3.66, "Zr170–Zr278": 3.88, "Si222–Zr170": 4.49}, "new_bonds_angstrom": {"O153–Si222": 1.68}, "largest_move_of_a_host_atom_angstrom": {"within 5 Å": 1.0, "beyond": 0.23}, "localised_orbitals": [{"eV": 1.47, "spin": "both", "filling": 0.0, "share_on_the_near_atoms": 0.48, "largest_shares": {"Zr278": 0.24, "Zr266": 0.2, "O184": 0.08, "Zr170": 0.08}}], "included_correction_for_periodic_images_eV": -0.32, "near_atoms_angstrom": {"O184": [1.82, 1.27, -0.33], "Zr170": [-0.14, 2.24, -0.49], "O191": [0.7, -1.91, -1.14], "Zr278": [2.34, -0.73, -0.15], "O157": [1.8, -0.6, 1.72], "Si222": [-0.87, -2.13, -1.2], "O248": [-0.17, 1.2, -2.41], "O258": [-1.41, -2.34, 0.34], "O178": [-1.8, -1.02, -1.89], "O162": [-2.11, 1.96, -0.34], "O213": [-1.61, -0.88, 2.46], "O171": [-0.13, 2.9, 1.35], "O180": [0.43, 1.15, 3.13], "Si131": [-1.24, -2.39, 2.01], "Si203": [1.9, 0.6, 2.83], "O226": [2.76, -0.79, -2.23], "Si154": [-0.61, 2.34, 2.8], "O235": [3.05, -2.61, -0.46], "O207": [0.63, 3.6, -1.73], "O153": [-1.52, -3.46, -2.0], "O145": [4.27, 0.09, 0.42]}}, "change of HSE06's formation energy in a cell of twice the area, eV": -0.14, "higher_forms_without_the_electronic_search": {"r²SCAN": [{"eV_higher": 0.33, "net_spin_moment_mu_B": 0, "new_bonds_angstrom": {"O153–Si222": 1.72, "O165–Zr202": 2.47, "Si222–O233": 1.81, "Si222–O246": 1.74}, "broken_bonds_angstrom": {"O133–Zr202": 2.95, "Si222–O258": 3.15}}]}}, {"charge": "+1", "formation_energy_eV": {"HSE06": 6.41, "HISS": 6.72, "r²SCAN": 6.85}, "in_HSE06": {"net_spin_moment_mu_B": 1, "atoms": [{"atom": "Si222", "bonds_angstrom": {"O191": 1.582, "O178": 1.611, "O258": 1.645, "O153": 1.692}, "bond_angles_degrees": [95.8, 102.3, 107.9, 108.6, 119.7, 120.5], "iao_charge": 1.68, "iao_charge_in_the_clean_stack": 1.72}, {"atom": "Zr170", "bonds_angstrom": {"O171": 1.97, "O162": 2.003, "O184": 2.026, "O207": 2.035, "O248": 2.253}, "iao_charge": 1.68, "iao_charge_in_the_clean_stack": 1.69}, {"atom": "Zr278", "bonds_angstrom": {"O157": 1.966, "O235": 2.093, "O184": 2.099, "O145": 2.163, "O226": 2.17, "O191": 2.362}, "iao_charge": 1.53, "iao_charge_in_the_clean_stack": 1.66}, {"atom": "Zr266", "bonds_angstrom": {"O155": 1.961, "O184": 2.131, "O187": 2.134, "O145": 2.176, "O219": 2.233, "O192": 2.657}, "iao_charge": 1.48, "iao_charge_in_the_clean_stack": 1.7}, {"atom": "Zr136", "bonds_angstrom": {"O124": 1.996, "O226": 2.0, "O167": 2.003, "O288": 2.083, "O238": 2.1}, "iao_charge": 1.59, "iao_charge_in_the_clean_stack": 1.61}, {"atom": "O165", "bonds_angstrom": {"Zr148": 2.031, "Zr168": 2.174, "Zr274": 2.368}, "bond_angles_degrees": [104.2, 108.3, 117.7], "iao_charge": -0.82, "iao_charge_in_the_clean_stack": -0.82}], "distances_across_the_defect_angstrom": {"Si222–Zr278": 3.74, "Zr170–Zr278": 3.94, "Si222–Zr170": 4.57}, "new_bonds_angstrom": {"O153–Si222": 1.69, "O165–Zr274": 2.37}, "broken_bonds_angstrom": {"Zr136–O165": 3.0}, "largest_move_of_a_host_atom_angstrom": {"within 5 Å": 1.0, "beyond": 0.59}, "hirshfeld_spins": {"Zr266": 0.47, "Zr278": 0.33}, "hyperfine_couplings_MHz": [{"atom": "Zr266", "isotope": "Zr-91", "isotropic": 50.7, "principal_values": [34.8, 37.8, 79.4]}, {"atom": "Zr278", "isotope": "Zr-91", "isotropic": 46.1, "principal_values": [28.8, 40.8, 68.6]}, {"atom": "Zr170", "isotope": "Zr-91", "isotropic": -16.2, "principal_values": [-17.6, -16.1, -14.9]}, {"atom": "O184", "isotope": "O-17", "isotropic": 1.3, "principal_values": [-10.8, 6.2, 8.6]}], "localised_orbitals": [{"eV": -0.14, "spin": "up", "filling": 1.0, "share_on_the_near_atoms": 0.41, "largest_shares": {"Zr266": 0.4, "Zr278": 0.27, "O184": 0.09, "O145": 0.07}}], "included_correction_for_periodic_images_eV": -0.12, "near_atoms_angstrom": {"O184": [1.56, 1.26, -0.3], "O191": [0.7, -1.88, -1.22], "Zr170": [-0.15, 2.33, -0.48], "Zr278": [2.4, -0.66, -0.13], "Si222": [-0.86, -2.12, -1.23], "O157": [1.81, -0.66, 1.75], "O258": [-1.37, -2.35, 0.31], "O248": [-0.23, 1.25, -2.46], "O178": [-1.83, -1.03, -1.92], "O162": [-2.1, 1.91, -0.33], "O213": [-1.56, -0.91, 2.47], "O171": [-0.18, 2.98, 1.38], "O180": [0.43, 1.15, 3.11], "Si131": [-1.21, -2.41, 1.99], "Si203": [1.9, 0.56, 2.82], "Si154": [-0.6, 2.35, 2.8], "O226": [2.84, -0.82, -2.25], "O155": [2.87, 1.7, 2.17], "Zr266": [3.46, 1.99, 0.32], "O235": [3.03, -2.63, -0.46], "O207": [0.66, 3.65, -1.8], "O153": [-1.53, -3.46, -2.03], "O145": [4.36, 0.01, 0.5], "O187": [2.68, 3.95, -0.02], "O124": [1.49, 1.1, -4.6], "O219": [3.94, 2.48, -1.81], "Zr136": [2.91, -0.23, -4.16], "O192": [-4.78, 1.74, 0.25], "O167": [1.98, -2.0, -4.34], "O288": [4.86, 0.45, -3.84], "Zr168": [-4.79, -0.94, -4.87], "O238": [3.41, 0.24, -6.15], "O165": [4.72, -2.59, -4.57], "Zr148": [5.34, -4.14, -3.42], "Zr274": [4.28, -3.57, -6.68]}}, "change of HSE06's formation energy in a cell of twice the area, eV": -0.12}, {"charge": "0", "formation_energy_eV": {"HSE06": 5.46, "HISS": 5.9, "r²SCAN": 5.66}, "in_HSE06": {"net_spin_moment_mu_B": 0, "atoms": [{"atom": "Si222", "bonds_angstrom": {"O178": 1.662, "O191": 1.674, "O258": 1.717, "Zr170": 3.035}, "bond_angles_degrees": [97.6, 97.7, 102.1, 108.3, 116.1, 132.3], "iao_charge": 1.02, "iao_charge_in_the_clean_stack": 1.72}, {"atom": "Zr170", "bonds_angstrom": {"O171": 1.989, "O162": 1.991, "O207": 2.055, "O184": 2.21, "O248": 2.214, "Si222": 3.035}, "iao_charge": 1.56, "iao_charge_in_the_clean_stack": 1.69}, {"atom": "Zr278", "bonds_angstrom": {"O157": 1.969, "O184": 2.046, "O235": 2.061, "O226": 2.134, "O191": 2.158, "O145": 2.289}, "iao_charge": 1.58, "iao_charge_in_the_clean_stack": 1.66}], "distances_across_the_defect_angstrom": {"Si222–Zr278": 2.95, "Si222–Zr170": 3.03, "Zr170–Zr278": 3.6}, "new_bonds_angstrom": {"Zr170–Si222": 3.03}, "largest_move_of_a_host_atom_angstrom": {"within 5 Å": 0.32, "beyond": 0.07}, "localised_orbitals": [{"eV": -1.69, "spin": "both", "filling": 1.0, "share_on_the_near_atoms": 0.76, "largest_shares": {"Si222": 0.35, "Zr170": 0.09, "O191": 0.07}}], "included_correction_for_periodic_images_eV": 0.0, "near_atoms_angstrom": {"Si222": [-0.59, -1.02, -0.61], "Zr170": [-0.09, 1.97, -0.5], "O191": [0.75, -1.98, -0.93], "Zr278": [2.31, -0.7, -0.16], "O184": [2.02, 1.32, -0.36], "O258": [-1.39, -2.1, 0.45], "O157": [1.94, -0.59, 1.77], "O248": [-0.14, 1.08, -2.53], "O178": [-1.64, -1.15, -1.9], "O162": [-2.08, 1.98, -0.41], "O171": [-0.05, 2.78, 1.32], "O213": [-1.59, -0.91, 2.72], "Si131": [-1.22, -2.35, 2.09], "O180": [0.55, 1.16, 3.21], "Si203": [2.03, 0.63, 2.83], "O226": [2.64, -0.75, -2.27], "Si154": [-0.52, 2.29, 2.77], "O207": [0.53, 3.49, -1.74], "O235": [3.2, -2.51, -0.56], "O145": [4.39, 0.1, 0.37]}}, "change of HSE06's formation energy in a cell of twice the area, eV": 0.0, "higher_forms_without_the_electronic_search": {"r²SCAN": [{"eV_higher": 2.42, "net_spin_moment_mu_B": 0, "new_bonds_angstrom": {"O153–Si222": 1.7, "O165–Zr274": 2.31}, "broken_bonds_angstrom": {"Zr136–O165": 3.05}}]}}], "to_add_to_HSE06's_formation_energies_eV": {"with O from amorphous SiO₂ that is in equilibrium with the element Si": -4.29}, "agreement_of_the_functionals": {"formation_energies_of_one_sign": "3 of 3"}, "run_times": ["r²SCAN relaxation in our DFT code, 12 runs (288 to 289 atoms): 106 to 2,134 s each on 16 vCPUs (AMD EPYC, Intel Xeon).", "search of the defect's forms with the learned potential PET-MAD, 2 runs (288 atoms): 291 to 412 s each on 16 vCPUs (AMD EPYC).", "r²SCAN single point with a search for lower states in our DFT code, 4 runs (288 to 289 atoms): 267 to 635 s each on 16 vCPUs (AMD EPYC).", "r²SCAN rough single points on the proposed forms in our DFT code, 2 runs (288 atoms): 148 to 242 s each on 16 vCPUs (AMD EPYC, AMD EPYC 9755).", "relaxations with a learned potential, and not DFT, 6 runs (288 atoms): 6 to 19 s each on one shared H100.", "HSE06 relaxation in our DFT code, 4 runs (288 to 289 atoms): 379 to 761 s each on 32 vCPUs (AMD EPYC).", "HSE06 single point with a search for lower states in our DFT code, 5 runs (288 to 289 atoms): 1,065 to 6,101 s each on 32 vCPUs (AMD EPYC, Intel Xeon).", "HISS single point with a search for lower states in our DFT code, 4 runs (288 to 289 atoms): 1,199 to 1,627 s each on 32 vCPUs (AMD EPYC, Intel Xeon).", "TASK single point with a search for lower states in our DFT code, 4 runs (288 to 289 atoms): 371 to 703 s each on 16 vCPUs (AMD EPYC, Intel Xeon).", "HSE06 relaxation in our DFT code, 4 runs (577 to 578 atoms): 57 to 130 s each on one H100."]}